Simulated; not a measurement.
{"formula": "In3Se", "space_group": "Imma", "property": "Bader charges", "method": {"name": "r²SCAN+rVV10, with Bader's analysis of the density", "program": "our DFT code", "known_error": "In our tests on over 100 crystals, our DFT code's and VASP's mean charges of an element differed by 0.01 e in the median, and by about 0.3 e at most, in perchlorates, where our DFT code's match a calculation with all the electrons."}, "notes": ["A Bader charge is not an oxidation state: in a salt it's usually smaller, and in an alloy it also counts how the atoms share the space.", "Our own script averages the atoms' charges, and gives any maximum of the density on a bond between two like atoms of a non-metal or metalloid to those atoms.", "Electrons between the atoms, as in an electride, count as an atom's unless the density has a maximum there."], "values": {"mean_charges_e": {"In": 0.31, "Se": -0.92}, "mean_basin_volumes_Å3": {"In": 25.6, "Se": 29.0}}, "structure": {"cell": {"a": 7.835, "b": 8.757, "c": 6.163}, "sites": [["In", "4e", 0, 0.25, 0.1534], ["In", "8g", 0.25, 0.5119, 0.25], ["Se", "4e", 0, 0.25, 0.6933]], "relaxed_in": "r²SCAN+rVV10", "starting_structure": "a calculated one from the Alexandria database"}, "ground_state": {"method": "r²SCAN+rVV10", "program": "our DFT code", "energy_above_hull_meV_per_atom": 72, "magnetic_order": "none"}, "run_times": {"this_property": ["Our DFT code, r²SCAN+rVV10 single point with Bader charges (8 atoms, 500 k-points): 13 s on 16 vCPUs (AMD EPYC)."]}}